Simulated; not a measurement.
{"formula": "CaCu4Ge2", "space_group": "R-3m", "property": "orbital make-up of the electronic states", "method": {"name": "r²SCAN, with Löwdin's projections of the states", "program": "our DFT code", "known_error": "In our tests on 61 crystals, our DFT code and VASP agreed within 0.05 eV on a centre and 1 point on a share nine times in ten, but another choice of orbitals often changes a share by 10 to 60% of itself, and typically moves a centre by 0.1 eV, or by 0.3 for an early metal's d and 0.7 for a metal's p."}, "notes": ["Our DFT code projects the states on free atoms' orbitals, made orthogonal by Löwdin's method, and our own script averages over energy, so counts and shares are approximate.", "A shell's centre is the mean energy of the middle 80% of its filled states, over all its element's atoms, and its marks are the means around their 10% and 90% points. Its count includes its share of the bonds, so a formally empty shell has one too.", "Energies are from the Fermi level, and states are counted down to −12 eV, or −17 for Ge 4s and Ge 4p. A shell may have gaps between its marks, so its centre is a mean and needn't be a level. Weight in a distant band can pull a mark far out, and the centre too.", "Densities of states are of both spins, and are converged to about 5%, except beside narrow peaks and in dips. Those at the Fermi level are averaged over about 0.1 eV, so beside a steep edge they take in its tail.", "The rest of the states lies in shells that aren't named, such as most elements' outer s, or in no orbital, as between the atoms. Most metals' empty p shells aren't projected on, so their neighbours' counts and shares take in part of that weight.", "The empty d shell of Ca is projected on for the shares, and not for the counts.", "The d shell of Ca is wide enough to take in part of the neighbours' states, so its weight at the Fermi level can be too high."], "structure": {"cell": {"a": 4.076, "c": 23.342}, "sites": [["Ca", "3a", 0, 0, 0], ["Cu", "6c", 0, 0, 0.143], ["Cu", "6c", 0, 0, 0.4441], ["Ge", "6c", 0, 0, 0.2491]], "relaxed_in": "r²SCAN", "starting_structure": "a calculated one from the Alexandria database"}, "values": {"filled_shells": {"Cu 3d": {"electrons_per_atom": 9.7, "centre_eV": -3.28, "lower_mark_eV": -4.6, "upper_mark_eV": -2.1}, "Ge 4s": {"electrons_per_atom": 1.6, "centre_eV": -8.76, "lower_mark_eV": -10.5, "upper_mark_eV": -3.2}, "Ge 4p": {"electrons_per_atom": 3.7, "centre_eV": -2.99, "lower_mark_eV": -5.8, "upper_mark_eV": -0.6}}, "states_at_the_fermi_level_per_eV_per_atom": 0.27, "mean_states_per_eV_per_atom_in_ranges_from_the_fermi_level": {"−1.5 to 0 eV": 0.45, "−0.3 to 0 eV": 0.3, "0 to 0.3 eV": 0.27, "0 to 1.5 eV": 0.26}, "shares_at_the_fermi_level_percent": {"Ge 4p": 50, "Cu 3d": 25, "Ca 3d": 10, "Ge 4s": 3, "the rest": 12}, "states_at_the_fermi_level_per_eV_per_atom_of_its_element": {"Ca 3d": 0.19, "Cu 3d": 0.12, "Ge 4s": 0.027, "Ge 4p": 0.48}}, "ground_state": {"method": "r²SCAN", "program": "our DFT code", "energy_above_hull_meV_per_atom": 52, "magnetic_order": "none"}, "notes_on_the_results": {"notes": ["Within 1.5 eV of the Fermi level the density of states, per eV and atom and averaged over about 0.1 eV, is highest (0.56) at −0.70 eV. Within 1.5 eV of the Fermi level it is lowest (0.17) at +1.45 eV."]}, "run_times": {"this_property": ["Our DFT code, r²SCAN single point with density of states, 2 runs (7 atoms, 10×10×10 k-mesh, 19×19×19 k-mesh for the density of states): 28 to 53 s each on 16 vCPUs.", "Of these, the runs added for the analysis of the shells (methods run: r²SCAN) used 14 vCPU-minutes.", "Of these, the runs added for the analysis of the Fermi level (methods run: r²SCAN) used 7.5 vCPU-minutes.", "A calculation may also rest on runs that weren't added for it."]}}